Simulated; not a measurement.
{"formula": "In2O(PO4)", "space_group": "P-1", "property": "point defect", "of": {"defect": "N on O's site", "site": ["O", "2i", 0.2085, 0.1752, 0.7112]}, "method": {"name": "r²SCAN supercell at one k-point, searched from several starting structures in PBEsol, relaxed in VASP, given its energies by single points in our DFT code, corrected for its size, and set against HSE06's band edges", "program": "VASP 6.6.1 for the supercells' structures, with our DFT code for their energies, our DFT code for the band edges and the permittivity, and pydefect 0.10.1 for the correction", "known_error": "Twenty-four acceptors' levels were 0.26 eV from measured ones on average, and mostly too deep, and localised holes were up to 0.8 eV too deep; formation energies were 0.5 eV off for Schottky and Frenkel pairs, nearly all in halides, and a like calculation of neutral oxygen vacancies was 0.8 eV off. All those tests but the oxygen vacancies' had VASP's energies for the supercells, and not our DFT code's. The cells weren't relaxed again in our DFT code, which would usually change the energies only slightly."}, "notes": ["Charges from +1 to −1 were calculated, in a supercell of 80 atoms whose images lie 10.5 Å apart. There, at one mean-value k-point, away from Γ, VASP relaxed eleven defect structures with PBEsol, and then, with r²SCAN, the best at each charge that the defect held. A relaxation stops, often at its first step in the second functional, once it is predicted to gain under 4 meV more in the first or 8 meV in the second, and that gain is counted. One that runs out of steps may have up to 50 meV left. The size correction (after Kumagai and Oba) uses a static permittivity of 11.3 to 13.2 by axis. Of three sites it is on the one that is lowest at a charge of −1, by 0.14 and 0.48 eV in PBEsol. Its other charges were started only there, and on another site its levels may differ. Of the five sites that O has, only three were calculated.", "N₂ and O₂ are taken as no richer than at 1000 K and 1 bar, and all else is at 0 K.", "The remaining notes are on the crystal's structure and ground state.", "The gap in r²SCAN is typically 20 to 30% too narrow, by our tests."], "caution": "Some of these results are doubtful; see the notes after them.", "structure": {"cell": {"a": 5.259, "b": 6.368, "c": 6.832, "alpha": 107.64, "beta": 109.26, "gamma": 95.76}, "sites": [["In", "2i", 0.0693, 0.2878, 0.0127], ["In", "2i", 0.3332, 0.8689, 0.7297], ["P", "2i", 0.334, 0.3195, 0.6042], ["O", "2i", 0.1014, 0.3064, 0.3896], ["O", "2i", 0.2085, 0.1752, 0.7112], ["O", "2i", 0.2559, 0.9865, 0.0359], ["O", "2i", 0.4216, 0.7674, 0.4375], ["O", "2i", 0.4434, 0.5639, 0.7749]], "relaxed_in": "r²SCAN", "starting_structure": "a measured one from the Crystallography Open Database"}, "values": {"host_band_gap_eV": 3.35, "stable_charges": null, "transition_levels": [{"charges": "+1/0", "above_valence_band_eV": null, "below_conduction_band_eV": null}, {"charges": "0/-1", "above_valence_band_eV": null, "below_conduction_band_eV": null}], "formation_energy_with_fermi_level_at_valence_band_top_eV": {"+1": null, "0": 1.96, "-1": 3.44}, "formation_energy_with_fermi_level_in_mid_gap_eV": 1.77, "growth_for_these_energies": {"favours_the_defect": "most", "chemical_potentials_from_elements_at_0_K_eV": {"N": -1.03, "O": -3.19}, "in_equilibrium_with": ["elemental In", "N₂ gas at 1000 K and 1 bar", "solid In₃(PO₄)₂ from the Materials Project"]}, "unpaired_electrons": {"+1": null, "0": 1, "-1": 0}}, "ground_state": {"method": "r²SCAN", "program": "our DFT code", "energy_above_hull_meV_per_atom": 0, "magnetic_order": "none"}, "notes_on_the_results": {"notes": ["Aligned by the mean electrostatic potential, HSE06's valence-band top lies 0.39 eV below r²SCAN's, and its conduction-band bottom 0.21 eV above r²SCAN's, whose gap is 2.75 eV with the supercell's settings. Unless it is said below, a deep level stays put while those edges move, so its depth changes by that edge's shift.", "The formation energies and levels are from single points in our DFT code with r²SCAN, at the same k-point, on the structures that VASP relaxed: the perfect cell's and the defect's at charges of +1, 0 and −1, and also as the trapped hole distorts it. The elements' energies are our DFT code's too, as the chemical potentials are. The structures, the spins, the orbitals that decide which states count and the relaxation that follows a capture are VASP's. So are r²SCAN's own gap and band edges above, and the energy by which the perfect crystal traps a carrier, which therefore compares only roughly with the energies here.", "The level (+1/0) isn't settled, since if the localised hole comes out too deep, it comes out too near the valence band. At the level (0/−1) the hole is localised on a bonded pair of In that were 2.87 Å apart. Its energy is taken from the orbital that it empties, in the distorted cell with that orbital filled, since r²SCAN would spread it out, and moves with the valence-band top from r²SCAN to HSE06. In our tests holes that spread this far over their neighbours came out 0.2 to 0.3 eV too deep in a cell of the usual size.", "At a charge of −1, it has 1 P at 1.58 Å, where O had 1 P at 1.55 Å. At a charge of +1, it has 1 P at 1.59 Å, where O had 1 P at 1.55 Å. At a charge of 0 the defect has the localised hole. It is shared by two In that were already bonded, and hold 33% and 20% of its orbital. Their bond lengthens from 2.87 to 3.31 Å. The first In's 5 bonds to O, of 2.19 to 2.53 Å, shorten by between 0.05 and 0.15 Å.", "The following capture's numbers are only for information, and aren't settled, since the carrier is loosely trapped, and in GaN such a one's emission came out 0.8 eV too low. At a charge of 0 the defect can capture an electron from the conduction-band bottom, which frees 1.87 eV. The atoms then move, by 4.2 amu^½ Å in mass-weighted distance, and give 1.04 eV to phonons, so the emission peaks at 0.83 eV. Of that relaxation, 0.32 eV is the correction for the cell's size, mostly for the ions' polarisation beyond it. The motion and its forces are only those within the cell. By the forces that set off that motion, the phonons' mean energy is 45 meV, and so the Huang–Rhys factor is 23. That makes the band 0.51 eV wide at half its height in the cold, and 0.61 eV at 300 K. The two states' parabolas cross 0.17 eV up, which is the classical barrier to capture without light. Any error in HSE06's gap passes into these energies.", "By this method a hole also traps itself in the perfect crystal, by 0.92 eV, so no more than the rest of its depth binds it to the defect.", "The charge 0 came out stable by no more than this method's error, so it may not be stable at all. Only the nearest neighbours are listed, so longer bonds may be left out. HSE06 often makes so wide a gap too narrow, by a few tenths of an eV or, in the widest, by over 2 eV, so levels may lie further from one edge or both than is given, and one just inside the true gap may be missed. The edges' error also passes into the formation energies of charged states, and of those with a shallow or localised carrier.", "With two or more holes, this defect may have a lower structure than the search found, since the atoms around it can then bond or move in more ways than were tried. So the values that this is likeliest to change aren't given, and the others are for the structures that were found."]}, "run_times": {"this_property": ["Our DFT code, r²SCAN single point, 6 runs: from 12 s (16 atoms, 48 k-points) to 52 s (80 atoms, 1 k-point, spin-polarised) on 4 vCPUs, summing to 2.9 min.", "Our DFT code, HSE06 single point with band energies (16 atoms, 48 k-points, bands at 2 k-points): 2.2 min on 16 vCPUs (AMD EPYC).", "Our DFT code, r²SCAN single point with band energies (16 atoms, 120 k-points, bands at 4 k-points): 8 s on 16 vCPUs (AMD EPYC).", "Our DFT code, r²SCAN single point with band energies (16 atoms, 120 k-points, bands at 15 k-points): 22 s on 4 vCPUs (Intel Xeon).", "Our DFT code, r²SCAN DFPT Γ-point phonons, permittivity and Born charges with their ground state (16 atoms, 80 k-points, further k-points of its own for the field's response): 50 s on 16 vCPUs (AMD EPYC).", "pydefect, finite-size charge corrections, 26 runs: 2 to 5 s each on 4 vCPUs, summing to 83 s.", "Its runs, timed or not, include those on the perfect crystal, and any on an element, but not those behind its hull of competing phases."]}}